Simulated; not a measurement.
{"material": "amorphous Ti₅₀Al₅₀", "nominal_atomic_percent": {"Al": 50, "Ti": 50}, "how_its_cells_were_made": "The learned potential PET-MAD-S 1.6 cooled 6 melts of about 100 atoms (starting temperature 1900 to 2400 K) at 61 to 230 K/ps, with its pressure corrected to DFT's, to 45% of their starting temperature, and then to 300 K in a few ps. VASP, in r²SCAN at one k-point, without spin, then relaxed each glass's atoms and volume at 0 K. So fast a quench leaves more disorder than a real glass has, and the composition may really crystallise or unmix.", "cell": "Number 4 of 6. One cell's values scatter about the glass's.", "atoms_in_the_cell": {"Al": 50, "Ti": 50}, "structure": {"method": "A learned potential's quench, relaxed in r²SCAN by VASP.", "cubic_cell_side_angstrom": 11.831, "positions_angstrom": {"Al": [[1.2, 2.57, 4.49], [4.29, 0.13, 10.5], [8.4, 4.23, 7.25], [7.18, 7.79, 3.53], [4.73, 8.7, 7.05], [6.62, 2.31, 7.66], [3.11, 5.09, 8.78], [0.64, 7.58, 2.86], [8.33, 11.13, 11.59], [6.83, 4.37, 0.93], [3.79, 3.56, 4.28], [2.17, 7.78, 5.08], [7.45, 0.09, 6.76], [5.88, 4.0, 5.87], [1.63, 3.53, 2.05], [9.35, 1.67, 10.55], [6.98, 0.16, 3.77], [11.48, 7.77, 10.51], [6.11, 10.06, 10.26], [11.63, 11.32, 7.25], [4.81, 8.02, 4.6], [10.67, 5.63, 3.28], [1.19, 7.4, 7.99], [5.73, 2.36, 11.67], [1.0, 4.85, 7.07], [9.45, 0.61, 3.28], [2.41, 4.18, 11.42], [9.7, 5.87, 10.58], [1.36, 11.8, 11.38], [9.4, 11.05, 9.0], [3.29, 8.41, 2.39], [10.87, 1.16, 5.21], [5.67, 4.97, 8.33], [11.58, 0.84, 9.51], [9.53, 3.88, 0.39], [0.09, 9.73, 5.21], [1.69, 2.8, 9.41], [10.53, 0.65, 1.02], [2.52, 7.29, 10.32], [0.41, 2.12, 7.18], [4.16, 10.69, 5.32], [10.36, 8.18, 1.09], [3.67, 6.04, 3.5], [9.8, 8.18, 3.74], [8.43, 3.82, 2.94], [2.13, 10.37, 3.6], [5.38, 6.71, 1.53], [7.19, 6.55, 11.17], [3.51, 9.64, 9.33], [8.83, 7.96, 6.22]], "Ti": [[6.99, 0.73, 9.7], [0.12, 2.66, 11.71], [2.09, 9.76, 6.98], [3.74, 5.87, 6.22], [5.38, 10.04, 2.87], [11.67, 5.55, 0.78], [5.83, 2.33, 2.71], [7.41, 9.42, 7.91], [10.9, 2.93, 2.66], [9.38, 10.59, 5.38], [5.99, 11.65, 0.91], [3.02, 2.87, 6.78], [5.47, 7.58, 9.34], [1.98, 0.33, 5.64], [6.23, 5.14, 3.58], [8.15, 2.34, 5.15], [11.49, 7.0, 5.62], [10.43, 6.03, 7.82], [4.81, 5.25, 10.96], [4.26, 8.6, 11.78], [0.84, 9.93, 9.49], [0.58, 5.36, 9.91], [6.87, 8.83, 0.77], [8.75, 8.68, 10.31], [11.27, 10.28, 2.63], [10.89, 10.27, 11.44], [2.51, 6.3, 1.07], [7.56, 3.7, 9.99], [1.31, 8.96, 0.55], [8.6, 5.63, 4.92], [8.53, 6.36, 1.7], [1.08, 0.75, 2.2], [10.63, 8.82, 7.94], [5.0, 11.49, 7.87], [1.31, 5.22, 4.2], [8.05, 1.7, 1.17], [3.13, 1.77, 0.46], [8.5, 10.12, 2.28], [4.51, 2.58, 9.32], [6.43, 6.71, 6.29], [4.22, 4.16, 1.63], [3.56, 0.93, 3.27], [2.34, 0.34, 8.44], [9.46, 1.7, 7.7], [5.17, 1.36, 5.49], [10.65, 3.92, 5.66], [6.69, 9.78, 5.34], [3.33, 10.94, 1.17], [7.9, 6.61, 8.6], [10.69, 3.61, 9.15]]}}, "density": {"method": "The volume that VASP's r²SCAN gave after the learned potential's quench.", "known_error": "Against 31 measured amorphous metals it was 3% high on average, and its root-mean-square error in a change was 9%.", "g_per_cm3": 3.75}, "resistivity": {"method": "Calculated by the Kubo–Greenwood formula, in r²SCAN without spin, by our plane-wave PAW DFT code, at 500 eV on a shifted 3×3×3 mesh. The formula's delta function is broadened to a half-width of 0.1 eV at 1/e of its height. The conductivity is averaged over the axes. The structure is VASP's relaxed one, with no thermal motion, so the temperature enters only by the Fermi function. Spin–orbit coupling, localisation beyond the cell, and a real sample's impurities, voids and surfaces are left out.", "known_error": "It narrowly missed our bar on 93 measured amorphous metals with under 40% of Mn, Fe and Co. It was about 10% low on average, and the root-mean-square error of the logarithm was 26% (32% among films), against 53% for one constant. By a split made afterwards, the 71 that are based on transition metals give 21% against 28%, with 83% of clearly different pairs in the right order, where our bar is 85%. All ten that measure over 300 µΩ cm came out at 0.4 to 0.7 of that. Only one of the 93 held nitrogen, and none was a boride or phosphide of an early transition metal.", "cautions": ["Some of these results are doubtful; see the notes after them."], "at_300_k_microohm_cm": 207.0, "at_other_broadenings_microohm_cm": {"0.05 eV": 210.0, "0.2 eV": 207.0, "0.4 eV": 194.0}, "notes_on_the_results": {"cautions": ["In this cell, Bragg reflections are stronger than in most of our glasses, and such partial order can lower the resistivity.", "The ten checked alloys that were calculated at over 200 µΩ cm came out at 0.5 to 1.4 of their measured values, and mostly too low."]}}, "density_of_states": {"method": "Our sums over the same levels, in r²SCAN without spin, by our plane-wave PAW DFT code, each broadened by exp(−x²/s²) with s = 0.15 eV, and counting both spins.", "known_error": "It wasn't checked against measurements. A measured Sommerfeld coefficient is larger than the bare one, by the electrons' coupling to vibrations and spins.", "at_the_fermi_level_per_ev_and_atom": 0.8}, "run_times": ["r²SCAN ground state and Kubo–Greenwood sums in our DFT code (100 atoms): 142 s on 16 vCPUs (AMD EPYC)."]}